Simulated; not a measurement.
{"series": "A free film of Hf0.5Zr0.5O2 with faces that come from the fluorite cube's {100}, 6 layers of cations thick, at its crystal's own lattice, with 2 × (NH3 taken up) on each face of the cell", "what_changes": "the phase and its face", "about": "These values are gathered from the members' own records, and the series may have further members that aren't given here. A pair of members is compared in the methods that have both. The methods disagree on it if two put it in opposite orders, each by more than any stated margin, and it's otherwise too close to tell if one is within that margin. Signs are counted likewise. A percentage is null where the mean size is within the margin. Agreement between methods doesn't show that they're right.", "quantities": [{"quantity": "the mean surface energy of its two faces, against free NH3 at 0 K, in J/m²", "methods_and_checks": ["Single points, in VASP unless another code is named, on r²SCAN+rVV10 structures that the learned potential PET-MAD searched, at 0 K with static nuclei. One-shot HSE06 is HSE06's energy and levels on r²SCAN+rVV10's orbitals, without self-consistency. r²SCAN+rVV10's adsorption energies of water, with no vibrations, against 10 heats measured on oxides' powders: 39% off on average (our mark is 25%), and 10 are too large in size; the changes between them are 59% off (mark 50%), and 26 of 33 go the right way. This missed our marks. r²SCAN+rVV10's adsorption energies of water and ammonia, with no vibrations, against 6 from thermal desorption off single faces of TiO2 and MgO: 24% off on average (our mark is 25%), and 5 are too large in size; the changes between them are 40% off (mark 50%), and 6 of 6 go the right way. This met our marks. r²SCAN+rVV10's surface energies with water, against 7 measured on powders: 62% off on average (our mark is 25%), and 0 are too large in size; the changes between them are 92% off (mark 50%), and 13 of 17 go the right way. This missed our marks. A search with twice the effort, from another seed, found a lower form, by over 0.02 J/m², in 3 of 34 films with an ending or moved ions that keep their phase. The largest gain was 0.09 J/m², or 8% of their mean surface energy. The records give the forms so found, but a film with no such start may have missed as much."], "members": [{"member": "antipolar orthorhombic (Pbca), (100)", "note": "The first empty level of the film lies so near the vacuum's that it may be a state of the vacuum. The bare film that its change counts from is only metastable, 0.36 J/m² over one that has left the phase, in r²SCAN+rVV10.", "r²SCAN+rVV10": 0.524, "r²SCAN": 0.513, "PBEsol": 0.35, "LDA": 0.059, "one-shot HSE06": 0.616, "HSE06": 0.608}, {"member": "monoclinic (P2₁/c), (001)", "note": "The first empty level of the film lies so near the vacuum's that it may be a state of the vacuum.", "r²SCAN+rVV10": 0.434, "r²SCAN": 0.425, "PBEsol": 0.308, "LDA": 0.039, "one-shot HSE06": 0.504, "HSE06": 0.498}, {"member": "monoclinic (P2₁/c), (010)", "r²SCAN+rVV10": 0.708, "r²SCAN": 0.699, "PBEsol": 0.59, "LDA": 0.33, "one-shot HSE06": 0.786, "HSE06": 0.779}, {"member": "monoclinic (P2₁/c), (100)", "note": "The first empty level of the film lies so near the vacuum's that it may be a state of the vacuum.", "r²SCAN+rVV10": 0.488, "r²SCAN": 0.487, "PBEsol": 0.348, "LDA": 0.08, "one-shot HSE06": 0.602, "HSE06": 0.596}, {"member": "polar orthorhombic (Pca2₁), (001)", "note": "It has left its phase, as it was cut, and its middle fits the monoclinic (P2₁/c) crystal. The first empty level of the film lies so near the vacuum's that it may be a state of the vacuum."}, {"member": "polar orthorhombic (Pca2₁), (010)", "note": "The first empty level of the film lies so near the vacuum's that it may be a state of the vacuum. The bare film that its change counts from is only metastable, 0.40 J/m² over one that has left the phase, in r²SCAN+rVV10.", "r²SCAN+rVV10": 0.489, "r²SCAN": 0.487, "PBEsol": 0.323, "LDA": 0.03, "one-shot HSE06": 0.598, "HSE06": 0.591}, {"member": "polar orthorhombic (Pca2₁), (100)", "note": "The first empty level of the film lies so near the vacuum's that it may be a state of the vacuum. The bare film that its change counts from is only metastable, 0.04 J/m² over one that has left the phase, in r²SCAN+rVV10.", "r²SCAN+rVV10": 0.573, "r²SCAN": 0.527, "PBEsol": 0.444, "LDA": 0.229, "one-shot HSE06": 0.6, "HSE06": 0.594}, {"member": "tetragonal (P4₂/nmc), (001)", "note": "A film that we count as having left this phase is 0.32 J/m² lower in r²SCAN+rVV10. The first empty level of the film lies so near the vacuum's that it may be a state of the vacuum. Any faces with which it leaves its phase are passed over, so its faces needn't be those that it has at other thicknesses. The bare film that its change counts from is only metastable, 0.13 J/m² over one that has left the phase, in r²SCAN+rVV10.", "r²SCAN+rVV10": 0.559, "r²SCAN": 0.53, "PBEsol": 0.433, "LDA": 0.199, "one-shot HSE06": 0.644, "HSE06": 0.638}, {"member": "tetragonal (P4₂/nmc), (110)", "note": "A film that we count as having left this phase is 0.71 J/m² lower in r²SCAN+rVV10. The first empty level of the film lies so near the vacuum's that it may be a state of the vacuum. Any faces with which it leaves its phase are passed over, so its faces needn't be those that it has at other thicknesses. The bare film that its change counts from is only metastable, 0.64 J/m² over one that has left the phase, in r²SCAN+rVV10.", "r²SCAN+rVV10": 0.925, "r²SCAN": 0.889, "PBEsol": 0.767, "LDA": 0.558, "one-shot HSE06": 1.008, "HSE06": 1.0}], "agreement": {"margin": 0.02, "all methods": {"on_each_member's_sign": {"agree": 8, "disagree": 0}, "on_each_pair's_order": {"agree": 18, "disagree": 2, "too_close_to_tell": 8}}, "r²SCAN against r²SCAN+rVV10": {"on_each_member's_sign": {"agree": 8, "disagree": 0}, "on_each_pair's_order": {"agree": 24, "disagree": 0, "too_close_to_tell": 4}, "mean_difference": -0.0179, "mean_absolute_difference_as_percent_of_the_mean_size": 3.0, "mean_absolute_difference_in_changes_between_members_as_percent_of_their_mean_size": 11.3}, "PBEsol against r²SCAN+rVV10": {"on_each_member's_sign": {"agree": 8, "disagree": 0}, "on_each_pair's_order": {"agree": 24, "disagree": 0, "too_close_to_tell": 4}, "mean_difference": -0.142, "mean_absolute_difference_as_percent_of_the_mean_size": 24.2, "mean_absolute_difference_in_changes_between_members_as_percent_of_their_mean_size": 14.5}, "LDA against r²SCAN+rVV10": {"on_each_member's_sign": {"agree": 8, "disagree": 0}, "on_each_pair's_order": {"agree": 23, "disagree": 1, "too_close_to_tell": 4}, "mean_difference": -0.397, "mean_absolute_difference_as_percent_of_the_mean_size": 67.6, "mean_absolute_difference_in_changes_between_members_as_percent_of_their_mean_size": 30.7}, "one-shot HSE06 against r²SCAN+rVV10": {"on_each_member's_sign": {"agree": 8, "disagree": 0}, "on_each_pair's_order": {"agree": 21, "disagree": 0, "too_close_to_tell": 7}, "mean_difference": 0.0822, "mean_absolute_difference_as_percent_of_the_mean_size": 14.0, "mean_absolute_difference_in_changes_between_members_as_percent_of_their_mean_size": 17.6}, "HSE06 against r²SCAN+rVV10": {"on_each_member's_sign": {"agree": 8, "disagree": 0}, "on_each_pair's_order": {"agree": 21, "disagree": 0, "too_close_to_tell": 7}, "mean_difference": 0.0755, "mean_absolute_difference_as_percent_of_the_mean_size": 12.9, "mean_absolute_difference_in_changes_between_members_as_percent_of_their_mean_size": 17.5}}}, {"quantity": "the film's energy over the compound's usual crystal, against free NH3 at 0 K, in meV per cation", "methods_and_checks": ["Single points, in VASP unless another code is named, on r²SCAN+rVV10 structures that the learned potential PET-MAD searched, at 0 K with static nuclei. One-shot HSE06 is HSE06's energy and levels on r²SCAN+rVV10's orbitals, without self-consistency. r²SCAN+rVV10's adsorption energies of water, with no vibrations, against 10 heats measured on oxides' powders: 39% off on average (our mark is 25%), and 10 are too large in size; the changes between them are 59% off (mark 50%), and 26 of 33 go the right way. This missed our marks. r²SCAN+rVV10's adsorption energies of water and ammonia, with no vibrations, against 6 from thermal desorption off single faces of TiO2 and MgO: 24% off on average (our mark is 25%), and 5 are too large in size; the changes between them are 40% off (mark 50%), and 6 of 6 go the right way. This met our marks. r²SCAN+rVV10's surface energies with water, against 7 measured on powders: 62% off on average (our mark is 25%), and 0 are too large in size; the changes between them are 92% off (mark 50%), and 13 of 17 go the right way. This missed our marks. A search with twice the effort, from another seed, found a lower form, by over 0.02 J/m², in 3 of 34 films with an ending or moved ions that keep their phase. The largest gain was 0.09 J/m², or 8% of their mean surface energy. The records give the forms so found, but a film with no such start may have missed as much."], "members": [{"member": "antipolar orthorhombic (Pbca), (100)", "note": "The first empty level of the film lies so near the vacuum's that it may be a state of the vacuum. The bare film that its change counts from is only metastable, 0.36 J/m² over one that has left the phase, in r²SCAN+rVV10.", "r²SCAN+rVV10": 166.2, "r²SCAN": 182.6, "PBEsol": 137.4, "LDA": 43.0, "one-shot HSE06": 224.9, "HSE06": 223.3}, {"member": "monoclinic (P2₁/c), (001)", "note": "The first empty level of the film lies so near the vacuum's that it may be a state of the vacuum.", "r²SCAN+rVV10": 120.5, "r²SCAN": 118.0, "PBEsol": 85.2, "LDA": 11.0, "one-shot HSE06": 139.6, "HSE06": 137.9}, {"member": "monoclinic (P2₁/c), (010)", "r²SCAN+rVV10": 195.6, "r²SCAN": 193.2, "PBEsol": 162.9, "LDA": 91.2, "one-shot HSE06": 217.1, "HSE06": 215.3}, {"member": "monoclinic (P2₁/c), (100)", "note": "The first empty level of the film lies so near the vacuum's that it may be a state of the vacuum.", "r²SCAN+rVV10": 139.2, "r²SCAN": 139.1, "PBEsol": 99.2, "LDA": 22.8, "one-shot HSE06": 171.9, "HSE06": 170.1}, {"member": "polar orthorhombic (Pca2₁), (001)", "note": "It has left its phase, as it was cut, and its middle fits the monoclinic (P2₁/c) crystal. The first empty level of the film lies so near the vacuum's that it may be a state of the vacuum.", "r²SCAN+rVV10": 187.8, "r²SCAN": 194.5, "PBEsol": 141.8, "LDA": 39.0, "one-shot HSE06": 217.9, "HSE06": 215.9}, {"member": "polar orthorhombic (Pca2₁), (010)", "note": "The first empty level of the film lies so near the vacuum's that it may be a state of the vacuum. The bare film that its change counts from is only metastable, 0.40 J/m² over one that has left the phase, in r²SCAN+rVV10.", "r²SCAN+rVV10": 173.9, "r²SCAN": 189.1, "PBEsol": 144.4, "LDA": 51.5, "one-shot HSE06": 231.3, "HSE06": 229.7}, {"member": "polar orthorhombic (Pca2₁), (100)", "note": "The first empty level of the film lies so near the vacuum's that it may be a state of the vacuum. The bare film that its change counts from is only metastable, 0.04 J/m² over one that has left the phase, in r²SCAN+rVV10.", "r²SCAN+rVV10": 190.7, "r²SCAN": 194.5, "PBEsol": 172.9, "LDA": 104.0, "one-shot HSE06": 225.2, "HSE06": 224.0}, {"member": "tetragonal (P4₂/nmc), (001)", "note": "A film that we count as having left this phase is 0.32 J/m² lower in r²SCAN+rVV10. The first empty level of the film lies so near the vacuum's that it may be a state of the vacuum. Any faces with which it leaves its phase are passed over, so its faces needn't be those that it has at other thicknesses. The bare film that its change counts from is only metastable, 0.13 J/m² over one that has left the phase, in r²SCAN+rVV10.", "r²SCAN+rVV10": 243.7, "r²SCAN": 255.0, "PBEsol": 222.1, "LDA": 137.5, "one-shot HSE06": 297.2, "HSE06": 294.4}, {"member": "tetragonal (P4₂/nmc), (110)", "note": "A film that we count as having left this phase is 0.71 J/m² lower in r²SCAN+rVV10. The first empty level of the film lies so near the vacuum's that it may be a state of the vacuum. Any faces with which it leaves its phase are passed over, so its faces needn't be those that it has at other thicknesses. The bare film that its change counts from is only metastable, 0.64 J/m² over one that has left the phase, in r²SCAN+rVV10.", "r²SCAN+rVV10": 347.2, "r²SCAN": 356.6, "PBEsol": 315.9, "LDA": 236.9, "one-shot HSE06": 400.8, "HSE06": 397.7}], "agreement": {"margin": 3.0, "all methods": {"on_each_member's_sign": {"agree": 9, "disagree": 0}, "on_each_pair's_order": {"agree": 27, "disagree": 6, "too_close_to_tell": 3}}, "r²SCAN against r²SCAN+rVV10": {"on_each_member's_sign": {"agree": 9, "disagree": 0}, "on_each_pair's_order": {"agree": 33, "disagree": 0, "too_close_to_tell": 3}, "mean_difference": 6.42, "mean_absolute_difference_as_percent_of_the_mean_size": 3.8, "mean_absolute_difference_in_changes_between_members_as_percent_of_their_mean_size": 12.1}, "PBEsol against r²SCAN+rVV10": {"on_each_member's_sign": {"agree": 9, "disagree": 0}, "on_each_pair's_order": {"agree": 33, "disagree": 1, "too_close_to_tell": 2}, "mean_difference": -31.4, "mean_absolute_difference_as_percent_of_the_mean_size": 16.0, "mean_absolute_difference_in_changes_between_members_as_percent_of_their_mean_size": 14.2}, "LDA against r²SCAN+rVV10": {"on_each_member's_sign": {"agree": 9, "disagree": 0}, "on_each_pair's_order": {"agree": 32, "disagree": 3, "too_close_to_tell": 1}, "mean_difference": -114.0, "mean_absolute_difference_as_percent_of_the_mean_size": 58.2, "mean_absolute_difference_in_changes_between_members_as_percent_of_their_mean_size": 26.6}, "one-shot HSE06 against r²SCAN+rVV10": {"on_each_member's_sign": {"agree": 9, "disagree": 0}, "on_each_pair's_order": {"agree": 27, "disagree": 6, "too_close_to_tell": 3}, "mean_difference": 40.1, "mean_absolute_difference_as_percent_of_the_mean_size": 20.5, "mean_absolute_difference_in_changes_between_members_as_percent_of_their_mean_size": 25.8}, "HSE06 against r²SCAN+rVV10": {"on_each_member's_sign": {"agree": 9, "disagree": 0}, "on_each_pair's_order": {"agree": 27, "disagree": 6, "too_close_to_tell": 3}, "mean_difference": 38.2, "mean_absolute_difference_as_percent_of_the_mean_size": 19.5, "mean_absolute_difference_in_changes_between_members_as_percent_of_their_mean_size": 25.6}}}, {"quantity": "the film's gap, in eV", "methods_and_checks": ["Single points, in VASP unless another code is named, on r²SCAN+rVV10 structures that the learned potential PET-MAD searched, at 0 K with static nuclei. One-shot HSE06 is HSE06's energy and levels on r²SCAN+rVV10's orbitals, without self-consistency. The crystals' ionisation energies in HSE06, one-shot or self-consistent, against 9 from photoemission on oxides and GaN: 7% off on average (our mark is 10%), and 3 are too large in size; the changes between them are 71% off (mark 50%), and 24 of 27 go the right way. This missed our marks. A search with twice the effort, from another seed, found a lower form, by over 0.02 J/m², in 3 of 34 films with an ending or moved ions that keep their phase. The largest gain was 0.09 J/m², or 8% of their mean surface energy. The records give the forms so found, but a film with no such start may have missed as much. With hydrogen on the faces, the levels depend on which of several nearly tied arrangements is lowest. In 33 of our first 94 watered films with several forms, those within 0.1 eV of each other differed by over 0.5 eV in the vacuum's step, and by up to 1.9 eV, or 30% of an ionisation energy. One-shot gaps are wider than self-consistent ones by 10% in TiO2, 32% in CeO2, and within 5% of them in our other compounds that had both."], "members": [{"member": "antipolar orthorhombic (Pbca), (100)", "note": "The first empty level of the film lies so near the vacuum's that it may be a state of the vacuum. The bare film that its change counts from is only metastable, 0.36 J/m² over one that has left the phase, in r²SCAN+rVV10.", "r²SCAN+rVV10": 4.18, "one-shot HSE06": 4.81, "HSE06": 4.71}, {"member": "monoclinic (P2₁/c), (001)", "note": "The first empty level of the film lies so near the vacuum's that it may be a state of the vacuum.", "r²SCAN+rVV10": 3.66, "one-shot HSE06": 4.28, "HSE06": 4.19}, {"member": "monoclinic (P2₁/c), (010)", "r²SCAN+rVV10": 3.92, "one-shot HSE06": 4.63, "HSE06": 4.52}, {"member": "monoclinic (P2₁/c), (100)", "note": "The first empty level of the film lies so near the vacuum's that it may be a state of the vacuum.", "r²SCAN+rVV10": 4.07, "one-shot HSE06": 4.69, "HSE06": 4.59}, {"member": "polar orthorhombic (Pca2₁), (001)", "note": "It has left its phase, as it was cut, and its middle fits the monoclinic (P2₁/c) crystal. The first empty level of the film lies so near the vacuum's that it may be a state of the vacuum.", "r²SCAN+rVV10": 3.89, "one-shot HSE06": 4.53, "HSE06": 4.43}, {"member": "polar orthorhombic (Pca2₁), (010)", "note": "The first empty level of the film lies so near the vacuum's that it may be a state of the vacuum. The bare film that its change counts from is only metastable, 0.40 J/m² over one that has left the phase, in r²SCAN+rVV10.", "r²SCAN+rVV10": 4.13, "one-shot HSE06": 4.77, "HSE06": 4.67}, {"member": "polar orthorhombic (Pca2₁), (100)", "note": "The first empty level of the film lies so near the vacuum's that it may be a state of the vacuum. The bare film that its change counts from is only metastable, 0.04 J/m² over one that has left the phase, in r²SCAN+rVV10.", "r²SCAN+rVV10": 3.71, "one-shot HSE06": 4.35, "HSE06": 4.25}, {"member": "tetragonal (P4₂/nmc), (001)", "note": "A film that we count as having left this phase is 0.32 J/m² lower in r²SCAN+rVV10. The first empty level of the film lies so near the vacuum's that it may be a state of the vacuum. Any faces with which it leaves its phase are passed over, so its faces needn't be those that it has at other thicknesses. The bare film that its change counts from is only metastable, 0.13 J/m² over one that has left the phase, in r²SCAN+rVV10.", "r²SCAN+rVV10": 3.84, "one-shot HSE06": 4.51, "HSE06": 4.4}, {"member": "tetragonal (P4₂/nmc), (110)", "note": "A film that we count as having left this phase is 0.71 J/m² lower in r²SCAN+rVV10. The first empty level of the film lies so near the vacuum's that it may be a state of the vacuum. Any faces with which it leaves its phase are passed over, so its faces needn't be those that it has at other thicknesses. The bare film that its change counts from is only metastable, 0.64 J/m² over one that has left the phase, in r²SCAN+rVV10.", "r²SCAN+rVV10": 3.72, "one-shot HSE06": 4.39, "HSE06": 4.29}], "agreement": {"margin": 0.05, "all methods": {"on_each_member's_sign": {"agree": 9, "disagree": 0}, "on_each_pair's_order": {"agree": 31, "disagree": 0, "too_close_to_tell": 5}}, "one-shot HSE06 against r²SCAN+rVV10": {"on_each_member's_sign": {"agree": 9, "disagree": 0}, "on_each_pair's_order": {"agree": 31, "disagree": 0, "too_close_to_tell": 5}, "mean_difference": 0.649, "mean_absolute_difference_as_percent_of_the_mean_size": 16.6, "mean_absolute_difference_in_changes_between_members_as_percent_of_their_mean_size": 14.3}, "HSE06 against r²SCAN+rVV10": {"on_each_member's_sign": {"agree": 9, "disagree": 0}, "on_each_pair's_order": {"agree": 31, "disagree": 0, "too_close_to_tell": 5}, "mean_difference": 0.548, "mean_absolute_difference_as_percent_of_the_mean_size": 14.0, "mean_absolute_difference_in_changes_between_members_as_percent_of_their_mean_size": 12.1}}}, {"quantity": "the crystal's ionisation energy through the film's faces, as their mean, in eV", "methods_and_checks": ["Single points, in VASP unless another code is named, on r²SCAN+rVV10 structures that the learned potential PET-MAD searched, at 0 K with static nuclei. One-shot HSE06 is HSE06's energy and levels on r²SCAN+rVV10's orbitals, without self-consistency. The crystals' ionisation energies in HSE06, one-shot or self-consistent, against 9 from photoemission on oxides and GaN: 7% off on average (our mark is 10%), and 3 are too large in size; the changes between them are 71% off (mark 50%), and 24 of 27 go the right way. This missed our marks. A search with twice the effort, from another seed, found a lower form, by over 0.02 J/m², in 3 of 34 films with an ending or moved ions that keep their phase. The largest gain was 0.09 J/m², or 8% of their mean surface energy. The records give the forms so found, but a film with no such start may have missed as much. With hydrogen on the faces, the levels depend on which of several nearly tied arrangements is lowest. In 33 of our first 94 watered films with several forms, those within 0.1 eV of each other differed by over 0.5 eV in the vacuum's step, and by up to 1.9 eV, or 30% of an ionisation energy. One-shot gaps are wider than self-consistent ones by 10% in TiO2, 32% in CeO2, and within 5% of them in our other compounds that had both."], "members": [{"member": "antipolar orthorhombic (Pbca), (100)", "note": "The first empty level of the film lies so near the vacuum's that it may be a state of the vacuum. The bare film that its change counts from is only metastable, 0.36 J/m² over one that has left the phase, in r²SCAN+rVV10.", "r²SCAN+rVV10": 4.63, "one-shot HSE06": 5.39, "HSE06": 5.3}, {"member": "monoclinic (P2₁/c), (001)", "note": "The first empty level of the film lies so near the vacuum's that it may be a state of the vacuum.", "r²SCAN+rVV10": 4.6, "one-shot HSE06": 5.34, "HSE06": 5.26}, {"member": "monoclinic (P2₁/c), (010)", "r²SCAN+rVV10": 4.76, "one-shot HSE06": 5.5, "HSE06": 5.42}, {"member": "monoclinic (P2₁/c), (100)", "note": "The first empty level of the film lies so near the vacuum's that it may be a state of the vacuum.", "r²SCAN+rVV10": 4.46, "one-shot HSE06": 5.19, "HSE06": 5.1}, {"member": "polar orthorhombic (Pca2₁), (001)", "note": "It has left its phase, as it was cut, and its middle fits the monoclinic (P2₁/c) crystal. The first empty level of the film lies so near the vacuum's that it may be a state of the vacuum."}, {"member": "polar orthorhombic (Pca2₁), (010)", "note": "The first empty level of the film lies so near the vacuum's that it may be a state of the vacuum. The bare film that its change counts from is only metastable, 0.40 J/m² over one that has left the phase, in r²SCAN+rVV10.", "r²SCAN+rVV10": 4.52, "one-shot HSE06": 5.27, "HSE06": 5.19}, {"member": "polar orthorhombic (Pca2₁), (100)", "note": "The first empty level of the film lies so near the vacuum's that it may be a state of the vacuum. The bare film that its change counts from is only metastable, 0.04 J/m² over one that has left the phase, in r²SCAN+rVV10.", "r²SCAN+rVV10": 4.3, "one-shot HSE06": 5.05, "HSE06": 4.97}, {"member": "tetragonal (P4₂/nmc), (001)", "note": "A film that we count as having left this phase is 0.32 J/m² lower in r²SCAN+rVV10. The first empty level of the film lies so near the vacuum's that it may be a state of the vacuum. Any faces with which it leaves its phase are passed over, so its faces needn't be those that it has at other thicknesses. The bare film that its change counts from is only metastable, 0.13 J/m² over one that has left the phase, in r²SCAN+rVV10.", "r²SCAN+rVV10": 4.68, "one-shot HSE06": 5.4, "HSE06": 5.32}, {"member": "tetragonal (P4₂/nmc), (110)", "note": "A film that we count as having left this phase is 0.71 J/m² lower in r²SCAN+rVV10. The first empty level of the film lies so near the vacuum's that it may be a state of the vacuum. Any faces with which it leaves its phase are passed over, so its faces needn't be those that it has at other thicknesses. The bare film that its change counts from is only metastable, 0.64 J/m² over one that has left the phase, in r²SCAN+rVV10.", "r²SCAN+rVV10": 4.6, "one-shot HSE06": 5.31, "HSE06": 5.23}], "agreement": {"margin": 0.05, "all methods": {"on_each_member's_sign": {"agree": 8, "disagree": 0}, "on_each_pair's_order": {"agree": 23, "disagree": 0, "too_close_to_tell": 5}}, "one-shot HSE06 against r²SCAN+rVV10": {"on_each_member's_sign": {"agree": 8, "disagree": 0}, "on_each_pair's_order": {"agree": 23, "disagree": 0, "too_close_to_tell": 5}, "mean_difference": 0.738, "mean_absolute_difference_as_percent_of_the_mean_size": 16.1, "mean_absolute_difference_in_changes_between_members_as_percent_of_their_mean_size": 12.0}, "HSE06 against r²SCAN+rVV10": {"on_each_member's_sign": {"agree": 8, "disagree": 0}, "on_each_pair's_order": {"agree": 23, "disagree": 0, "too_close_to_tell": 5}, "mean_difference": 0.655, "mean_absolute_difference_as_percent_of_the_mean_size": 14.3, "mean_absolute_difference_in_changes_between_members_as_percent_of_their_mean_size": 11.2}}}, {"quantity": "the energy of the change from the bare film, against free NH3 at 0 K, in eV for each (NH3 taken up)", "methods_and_checks": ["Single points, in VASP unless another code is named, on r²SCAN+rVV10 structures that the learned potential PET-MAD searched, at 0 K with static nuclei. One-shot HSE06 is HSE06's energy and levels on r²SCAN+rVV10's orbitals, without self-consistency. r²SCAN+rVV10's adsorption energies of water, with no vibrations, against 10 heats measured on oxides' powders: 39% off on average (our mark is 25%), and 10 are too large in size; the changes between them are 59% off (mark 50%), and 26 of 33 go the right way. This missed our marks. r²SCAN+rVV10's adsorption energies of water and ammonia, with no vibrations, against 6 from thermal desorption off single faces of TiO2 and MgO: 24% off on average (our mark is 25%), and 5 are too large in size; the changes between them are 40% off (mark 50%), and 6 of 6 go the right way. This met our marks. r²SCAN+rVV10's surface energies with water, against 7 measured on powders: 62% off on average (our mark is 25%), and 0 are too large in size; the changes between them are 92% off (mark 50%), and 13 of 17 go the right way. This missed our marks. A search with twice the effort, from another seed, found a lower form, by over 0.02 J/m², in 3 of 34 films with an ending or moved ions that keep their phase. The largest gain was 0.09 J/m², or 8% of their mean surface energy. The records give the forms so found, but a film with no such start may have missed as much."], "members": [{"member": "antipolar orthorhombic (Pbca), (100)", "note": "The first empty level of the film lies so near the vacuum's that it may be a state of the vacuum. The bare film that its change counts from is only metastable, 0.36 J/m² over one that has left the phase, in r²SCAN+rVV10.", "r²SCAN+rVV10": -1.415, "r²SCAN": -1.218, "PBEsol": -1.225, "LDA": -1.649, "one-shot HSE06": -1.019, "HSE06": -1.022}, {"member": "monoclinic (P2₁/c), (001)", "note": "The first empty level of the film lies so near the vacuum's that it may be a state of the vacuum.", "r²SCAN+rVV10": -1.237, "r²SCAN": -1.033, "PBEsol": -1.089, "LDA": -1.55, "one-shot HSE06": -0.863, "HSE06": -0.866}, {"member": "monoclinic (P2₁/c), (010)", "r²SCAN+rVV10": -0.812, "r²SCAN": -0.635, "PBEsol": -0.668, "LDA": -1.092, "one-shot HSE06": -0.472, "HSE06": -0.477}, {"member": "monoclinic (P2₁/c), (100)", "note": "The first empty level of the film lies so near the vacuum's that it may be a state of the vacuum.", "r²SCAN+rVV10": -1.35, "r²SCAN": -1.155, "PBEsol": -1.155, "LDA": -1.574, "one-shot HSE06": -0.955, "HSE06": -0.958}, {"member": "polar orthorhombic (Pca2₁), (010)", "note": "The first empty level of the film lies so near the vacuum's that it may be a state of the vacuum. The bare film that its change counts from is only metastable, 0.40 J/m² over one that has left the phase, in r²SCAN+rVV10.", "r²SCAN+rVV10": -1.419, "r²SCAN": -1.222, "PBEsol": -1.229, "LDA": -1.654, "one-shot HSE06": -1.024, "HSE06": -1.026}, {"member": "polar orthorhombic (Pca2₁), (100)", "note": "The first empty level of the film lies so near the vacuum's that it may be a state of the vacuum. The bare film that its change counts from is only metastable, 0.04 J/m² over one that has left the phase, in r²SCAN+rVV10.", "r²SCAN+rVV10": -1.035, "r²SCAN": -0.855, "PBEsol": -0.876, "LDA": -1.268, "one-shot HSE06": -0.678, "HSE06": -0.68}, {"member": "tetragonal (P4₂/nmc), (001)", "note": "A film that we count as having left this phase is 0.32 J/m² lower in r²SCAN+rVV10. The first empty level of the film lies so near the vacuum's that it may be a state of the vacuum. Any faces with which it leaves its phase are passed over, so its faces needn't be those that it has at other thicknesses. The bare film that its change counts from is only metastable, 0.13 J/m² over one that has left the phase, in r²SCAN+rVV10.", "r²SCAN+rVV10": -0.914, "r²SCAN": -0.717, "PBEsol": -0.769, "LDA": -1.204, "one-shot HSE06": -0.523, "HSE06": -0.528}, {"member": "tetragonal (P4₂/nmc), (110)", "note": "A film that we count as having left this phase is 0.71 J/m² lower in r²SCAN+rVV10. The first empty level of the film lies so near the vacuum's that it may be a state of the vacuum. Any faces with which it leaves its phase are passed over, so its faces needn't be those that it has at other thicknesses. The bare film that its change counts from is only metastable, 0.64 J/m² over one that has left the phase, in r²SCAN+rVV10.", "r²SCAN+rVV10": -1.038, "r²SCAN": -0.844, "PBEsol": -0.897, "LDA": -1.335, "one-shot HSE06": -0.659, "HSE06": -0.664}], "agreement": {"margin": 0.03, "all methods": {"on_each_member's_sign": {"agree": 8, "disagree": 0}, "on_each_pair's_order": {"agree": 25, "disagree": 0, "too_close_to_tell": 3}}, "r²SCAN against r²SCAN+rVV10": {"on_each_member's_sign": {"agree": 8, "disagree": 0}, "on_each_pair's_order": {"agree": 26, "disagree": 0, "too_close_to_tell": 2}, "mean_difference": 0.193, "mean_absolute_difference_as_percent_of_the_mean_size": 16.7, "mean_absolute_difference_in_changes_between_members_as_percent_of_their_mean_size": 3.6}, "PBEsol against r²SCAN+rVV10": {"on_each_member's_sign": {"agree": 8, "disagree": 0}, "on_each_pair's_order": {"agree": 26, "disagree": 0, "too_close_to_tell": 2}, "mean_difference": 0.164, "mean_absolute_difference_as_percent_of_the_mean_size": 14.2, "mean_absolute_difference_in_changes_between_members_as_percent_of_their_mean_size": 9.5}, "LDA against r²SCAN+rVV10": {"on_each_member's_sign": {"agree": 8, "disagree": 0}, "on_each_pair's_order": {"agree": 25, "disagree": 0, "too_close_to_tell": 3}, "mean_difference": -0.263, "mean_absolute_difference_as_percent_of_the_mean_size": 22.8, "mean_absolute_difference_in_changes_between_members_as_percent_of_their_mean_size": 14.6}, "one-shot HSE06 against r²SCAN+rVV10": {"on_each_member's_sign": {"agree": 8, "disagree": 0}, "on_each_pair's_order": {"agree": 26, "disagree": 0, "too_close_to_tell": 2}, "mean_difference": 0.378, "mean_absolute_difference_as_percent_of_the_mean_size": 32.8, "mean_absolute_difference_in_changes_between_members_as_percent_of_their_mean_size": 8.3}, "HSE06 against r²SCAN+rVV10": {"on_each_member's_sign": {"agree": 8, "disagree": 0}, "on_each_pair's_order": {"agree": 26, "disagree": 0, "too_close_to_tell": 2}, "mean_difference": 0.375, "mean_absolute_difference_as_percent_of_the_mean_size": 32.5, "mean_absolute_difference_in_changes_between_members_as_percent_of_their_mean_size": 8.5}}}, {"quantity": "the mean surface stress, in N/m", "methods_and_checks": ["Single points, in VASP unless another code is named, on r²SCAN+rVV10 structures that the learned potential PET-MAD searched, at 0 K with static nuclei. One-shot HSE06 is HSE06's energy and levels on r²SCAN+rVV10's orbitals, without self-consistency. It hasn't been checked against measurements. A search with twice the effort, from another seed, found a lower form, by over 0.02 J/m², in 3 of 34 films with an ending or moved ions that keep their phase. The largest gain was 0.09 J/m², or 8% of their mean surface energy. The records give the forms so found, but a film with no such start may have missed as much."], "members": [{"member": "antipolar orthorhombic (Pbca), (100)", "note": "The first empty level of the film lies so near the vacuum's that it may be a state of the vacuum. The bare film that its change counts from is only metastable, 0.36 J/m² over one that has left the phase, in r²SCAN+rVV10.", "r²SCAN+rVV10": -1.19}, {"member": "monoclinic (P2₁/c), (001)", "note": "The first empty level of the film lies so near the vacuum's that it may be a state of the vacuum.", "r²SCAN+rVV10": -0.92}, {"member": "monoclinic (P2₁/c), (010)", "r²SCAN+rVV10": -0.58}, {"member": "monoclinic (P2₁/c), (100)", "note": "The first empty level of the film lies so near the vacuum's that it may be a state of the vacuum.", "r²SCAN+rVV10": -0.08}, {"member": "polar orthorhombic (Pca2₁), (001)", "note": "It has left its phase, as it was cut, and its middle fits the monoclinic (P2₁/c) crystal. The first empty level of the film lies so near the vacuum's that it may be a state of the vacuum."}, {"member": "polar orthorhombic (Pca2₁), (010)", "note": "The first empty level of the film lies so near the vacuum's that it may be a state of the vacuum. The bare film that its change counts from is only metastable, 0.40 J/m² over one that has left the phase, in r²SCAN+rVV10.", "r²SCAN+rVV10": -0.94}, {"member": "polar orthorhombic (Pca2₁), (100)", "note": "The first empty level of the film lies so near the vacuum's that it may be a state of the vacuum. The bare film that its change counts from is only metastable, 0.04 J/m² over one that has left the phase, in r²SCAN+rVV10.", "r²SCAN+rVV10": -0.81}, {"member": "tetragonal (P4₂/nmc), (001)", "note": "A film that we count as having left this phase is 0.32 J/m² lower in r²SCAN+rVV10. The first empty level of the film lies so near the vacuum's that it may be a state of the vacuum. Any faces with which it leaves its phase are passed over, so its faces needn't be those that it has at other thicknesses. The bare film that its change counts from is only metastable, 0.13 J/m² over one that has left the phase, in r²SCAN+rVV10.", "r²SCAN+rVV10": -0.51}, {"member": "tetragonal (P4₂/nmc), (110)", "note": "A film that we count as having left this phase is 0.71 J/m² lower in r²SCAN+rVV10. The first empty level of the film lies so near the vacuum's that it may be a state of the vacuum. Any faces with which it leaves its phase are passed over, so its faces needn't be those that it has at other thicknesses. The bare film that its change counts from is only metastable, 0.64 J/m² over one that has left the phase, in r²SCAN+rVV10.", "r²SCAN+rVV10": 1.73}]}, {"quantity": "the vacuum's level beside the polarisation's negative face, over that beside its positive one, in eV", "methods_and_checks": ["Single points, in VASP unless another code is named, on r²SCAN+rVV10 structures that the learned potential PET-MAD searched, at 0 K with static nuclei. One-shot HSE06 is HSE06's energy and levels on r²SCAN+rVV10's orbitals, without self-consistency. It hasn't been checked against measurements. A search with twice the effort, from another seed, found a lower form, by over 0.02 J/m², in 3 of 34 films with an ending or moved ions that keep their phase. The largest gain was 0.09 J/m², or 8% of their mean surface energy. The records give the forms so found, but a film with no such start may have missed as much. With hydrogen on the faces, the levels depend on which of several nearly tied arrangements is lowest. In 33 of our first 94 watered films with several forms, those within 0.1 eV of each other differed by over 0.5 eV in the vacuum's step, and by up to 1.9 eV, or 30% of an ionisation energy."], "members": [{"member": "polar orthorhombic (Pca2₁), (001)", "note": "It has left its phase, as it was cut, and its middle fits the monoclinic (P2₁/c) crystal. The first empty level of the film lies so near the vacuum's that it may be a state of the vacuum.", "r²SCAN+rVV10": 0.01, "r²SCAN": 0.01, "PBEsol": 0.01, "LDA": 0.01}, {"member": "polar orthorhombic (Pca2₁), (100)", "note": "The first empty level of the film lies so near the vacuum's that it may be a state of the vacuum. The bare film that its change counts from is only metastable, 0.04 J/m² over one that has left the phase, in r²SCAN+rVV10.", "r²SCAN+rVV10": 0.31, "r²SCAN": 0.32, "PBEsol": 0.29, "LDA": 0.28}], "agreement": {"margin": 0.05, "all methods": {"on_each_member's_sign": {"agree": 1, "disagree": 0, "too_close_to_tell": 1}, "on_each_pair's_order": {"agree": 1, "disagree": 0}}, "r²SCAN against r²SCAN+rVV10": {"on_each_member's_sign": {"agree": 1, "disagree": 0, "too_close_to_tell": 1}, "on_each_pair's_order": {"agree": 1, "disagree": 0}, "mean_difference": 0.005, "mean_absolute_difference_as_percent_of_the_mean_size": 3.1, "mean_absolute_difference_in_changes_between_members_as_percent_of_their_mean_size": 3.3}, "PBEsol against r²SCAN+rVV10": {"on_each_member's_sign": {"agree": 1, "disagree": 0, "too_close_to_tell": 1}, "on_each_pair's_order": {"agree": 1, "disagree": 0}, "mean_difference": -0.01, "mean_absolute_difference_as_percent_of_the_mean_size": 6.3, "mean_absolute_difference_in_changes_between_members_as_percent_of_their_mean_size": 6.7}, "LDA against r²SCAN+rVV10": {"on_each_member's_sign": {"agree": 1, "disagree": 0, "too_close_to_tell": 1}, "on_each_pair's_order": {"agree": 1, "disagree": 0}, "mean_difference": -0.015, "mean_absolute_difference_as_percent_of_the_mean_size": 9.4, "mean_absolute_difference_in_changes_between_members_as_percent_of_their_mean_size": 10.0}}}, {"quantity": "the polar shift in the film's middle, as a percentage of the crystal's", "methods_and_checks": ["Single points, in VASP unless another code is named, on r²SCAN+rVV10 structures that the learned potential PET-MAD searched, at 0 K with static nuclei. One-shot HSE06 is HSE06's energy and levels on r²SCAN+rVV10's orbitals, without self-consistency. It hasn't been checked against measurements. A search with twice the effort, from another seed, found a lower form, by over 0.02 J/m², in 3 of 34 films with an ending or moved ions that keep their phase. The largest gain was 0.09 J/m², or 8% of their mean surface energy. The records give the forms so found, but a film with no such start may have missed as much. With hydrogen on the faces, the levels depend on which of several nearly tied arrangements is lowest. In 33 of our first 94 watered films with several forms, those within 0.1 eV of each other differed by over 0.5 eV in the vacuum's step, and by up to 1.9 eV, or 30% of an ionisation energy."], "members": [{"member": "polar orthorhombic (Pca2₁), (001)", "note": "It has left its phase, as it was cut, and its middle fits the monoclinic (P2₁/c) crystal. The first empty level of the film lies so near the vacuum's that it may be a state of the vacuum."}, {"member": "polar orthorhombic (Pca2₁), (010)", "note": "The first empty level of the film lies so near the vacuum's that it may be a state of the vacuum. The bare film that its change counts from is only metastable, 0.40 J/m² over one that has left the phase, in r²SCAN+rVV10.", "r²SCAN+rVV10": 104.0}, {"member": "polar orthorhombic (Pca2₁), (100)", "note": "The first empty level of the film lies so near the vacuum's that it may be a state of the vacuum. The bare film that its change counts from is only metastable, 0.04 J/m² over one that has left the phase, in r²SCAN+rVV10.", "r²SCAN+rVV10": 87.0}]}]}